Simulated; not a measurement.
{"series": "A molecule breaks one of a surface atom's bonds (the proton's relay: none; the surface: Ge(100)-(2×1), with one H on each dimer atom; the site: 1; the bond: to *Ge (a back bond); the atom's end groups: F₃; the atom's bonds to the solid: 1; the earlier steps: 2 × HF)", "what_changes": "the etchant", "about": "These values are gathered from the members' own records, and the series may have further members that aren't given here. A pair of members is compared in the methods that have both. The methods disagree on it if two put it in opposite orders, each by more than any stated margin, and it's otherwise too close to tell if one is within that margin. Signs are counted likewise. A percentage is null where the mean size is within the margin. Agreement between methods doesn't show that they're right.", "quantities": [{"quantity": "the barrier from the lowest earlier minimum on the surface to the saddle, in eV", "methods_and_checks": [{"for": ["F₂"], "about": "Plane-wave PAW DFT on slabs in VASP 6.6.1, with no zero-point terms. A learned potential proposed the structures, r²SCAN+rVV10 converged them, and any other method is a single point on those. Where 17 saddles from the same search were set against experiments, mostly for small molecules on silicon and metals, r²SCAN+rVV10's energy from the gas was off by 0.38 eV on average (70% of their mean size), and too low in 16. Against seven measured activation energies of eliminations from silanes, halodisilanes and germanes in the gas, r²SCAN+rVV10 with zero-point terms was off by 0.18 eV on average (8%), and missed our mark on the changes between like reactions (0.28 eV off, or about 100% of their mean size). On those molecules ωB97M-V (7%) and CCSD(T) (5%) met our marks. The highest step of one atom's removal didn't predict the measured activation energies of eight whole etches of Si and SiO₂, and missed our mark. Three of those, all by halogens or their atoms, had a stage for which no path to a stable product was found, and the other five were off by 0.8 eV on average (about 80%). These checks, and any counts of repeated searches, are from calculations in our DFT code, another code. The quickest 26 of 28 steps that were searched afresh in both codes had the same sort of outcome, though in one a search found only a part of the path. Their r²SCAN+rVV10 barriers and other energies differed by a mean 0.018 eV (under 2%), and by at most 0.05 eV but for two reaction energies (0.13 and 0.28 eV), whose searches probably found different products. The other 2 weren't compared. RPBE has no dispersion term, so can put a state that dispersion binds, as it does a large adsorbed molecule, far too high. The methods' agreement is therefore also counted without it."}, {"for": ["HCl", "HF", "H₂O"], "about": "Plane-wave PAW DFT on slabs in VASP 6.6.1, with no zero-point terms. A learned potential proposed the structures, r²SCAN+rVV10 converged them, and any other method is a single point on those. Where 17 saddles from the same search were set against experiments, mostly for small molecules on silicon and metals, r²SCAN+rVV10's energy from the gas was off by 0.38 eV on average (70% of their mean size), and too low in 16. Against seven measured activation energies of eliminations from silanes, halodisilanes and germanes in the gas, r²SCAN+rVV10 with zero-point terms was off by 0.18 eV on average (8%), and missed our mark on the changes between like reactions (0.28 eV off, or about 100% of their mean size). On those molecules ωB97M-V (7%) and CCSD(T) (5%) met our marks. The highest step of one atom's removal didn't predict the measured activation energies of eight whole etches of Si and SiO₂, and missed our mark. Three of those, all by halogens or their atoms, had a stage for which no path to a stable product was found, and the other five were off by 0.8 eV on average (about 80%). These checks, and any counts of repeated searches, are from calculations in our DFT code, another code. The quickest 26 of 28 steps that were searched afresh in both codes had the same sort of outcome, though in one a search found only a part of the path. Their r²SCAN+rVV10 barriers and other energies differed by a mean 0.018 eV (under 2%), and by at most 0.05 eV but for two reaction energies (0.13 and 0.28 eV), whose searches probably found different products. The other 2 weren't compared. RPBE has no dispersion term, so can put a state that dispersion binds, as it does a large adsorbed molecule, far too high. The methods' agreement is therefore also counted without it. A value “on a cluster” is a hybrid's on the slab, corrected to the named method on a cluster that is cut from it, and so isn't independent of that hybrid's."}], "members": [{"member": "F₂", "note": "No path was found. Earlier steps left its group in a pit, and the value includes the relief of any strain there. In r²SCAN+rVV10 a rough line to a product, with no converged saddle, rose by 0.33 eV."}, {"member": "HCl", "note": "Other bonds changed too, so its value isn't this step's. Earlier steps left its group in a pit, and the value includes the relief of any strain there."}, {"member": "HF", "note": "Its own record lists a doubt. Earlier steps left its group in a pit, and the value includes the relief of any strain there.", "r²SCAN+rVV10": 2.02, "HSE06-D3(BJ)": 2.25, "rev-vdW-DF2": 2.01, "RPBE": 2.2, "ωB97M-V on a cluster": 2.38}, {"member": "H₂O", "note": "Earlier steps left its group in a pit, and the value includes the relief of any strain there.", "r²SCAN+rVV10": 2.14, "HSE06-D3(BJ)": 2.33, "rev-vdW-DF2": 2.13, "RPBE": 2.35, "ωB97M-V on a cluster": 2.47}], "agreement": {"margin": 0.03, "all methods but RPBE and ωB97M-V on a cluster": {"on_each_member's_sign": {"agree": 2, "disagree": 0}, "on_each_pair's_order": {"agree": 1, "disagree": 0}}, "all methods": {"on_each_member's_sign": {"agree": 2, "disagree": 0}, "on_each_pair's_order": {"agree": 1, "disagree": 0}}, "HSE06-D3(BJ) against r²SCAN+rVV10": {"on_each_member's_sign": {"agree": 2, "disagree": 0}, "on_each_pair's_order": {"agree": 1, "disagree": 0}, "mean_difference": 0.21, "mean_absolute_difference_as_percent_of_the_mean_size": 10.1, "mean_absolute_difference_in_changes_between_members_as_percent_of_their_mean_size": 33.3}, "rev-vdW-DF2 against r²SCAN+rVV10": {"on_each_member's_sign": {"agree": 2, "disagree": 0}, "on_each_pair's_order": {"agree": 1, "disagree": 0}, "mean_difference": -0.01, "mean_absolute_difference_as_percent_of_the_mean_size": 0.5, "mean_absolute_difference_in_changes_between_members_as_percent_of_their_mean_size": 0.0}, "RPBE against r²SCAN+rVV10": {"on_each_member's_sign": {"agree": 2, "disagree": 0}, "on_each_pair's_order": {"agree": 1, "disagree": 0}, "mean_difference": 0.195, "mean_absolute_difference_as_percent_of_the_mean_size": 9.4, "mean_absolute_difference_in_changes_between_members_as_percent_of_their_mean_size": 25.0}, "ωB97M-V on a cluster against r²SCAN+rVV10": {"on_each_member's_sign": {"agree": 2, "disagree": 0}, "on_each_pair's_order": {"agree": 1, "disagree": 0}, "mean_difference": 0.345, "mean_absolute_difference_as_percent_of_the_mean_size": 16.6, "mean_absolute_difference_in_changes_between_members_as_percent_of_their_mean_size": 25.0}}}, {"quantity": "the largest rise on the whole way from the reactants to the products, any desorption included, in eV", "methods_and_checks": [{"for": ["F₂"], "about": "Plane-wave PAW DFT on slabs in VASP 6.6.1, with no zero-point terms. A learned potential proposed the structures, r²SCAN+rVV10 converged them, and any other method is a single point on those. Where 17 saddles from the same search were set against experiments, mostly for small molecules on silicon and metals, r²SCAN+rVV10's energy from the gas was off by 0.38 eV on average (70% of their mean size), and too low in 16. Against seven measured activation energies of eliminations from silanes, halodisilanes and germanes in the gas, r²SCAN+rVV10 with zero-point terms was off by 0.18 eV on average (8%), and missed our mark on the changes between like reactions (0.28 eV off, or about 100% of their mean size). On those molecules ωB97M-V (7%) and CCSD(T) (5%) met our marks. The highest step of one atom's removal didn't predict the measured activation energies of eight whole etches of Si and SiO₂, and missed our mark. Three of those, all by halogens or their atoms, had a stage for which no path to a stable product was found, and the other five were off by 0.8 eV on average (about 80%). These checks, and any counts of repeated searches, are from calculations in our DFT code, another code. The quickest 26 of 28 steps that were searched afresh in both codes had the same sort of outcome, though in one a search found only a part of the path. Their r²SCAN+rVV10 barriers and other energies differed by a mean 0.018 eV (under 2%), and by at most 0.05 eV but for two reaction energies (0.13 and 0.28 eV), whose searches probably found different products. The other 2 weren't compared. RPBE has no dispersion term, so can put a state that dispersion binds, as it does a large adsorbed molecule, far too high. The methods' agreement is therefore also counted without it."}, {"for": ["HCl", "HF", "H₂O"], "about": "Plane-wave PAW DFT on slabs in VASP 6.6.1, with no zero-point terms. A learned potential proposed the structures, r²SCAN+rVV10 converged them, and any other method is a single point on those. Where 17 saddles from the same search were set against experiments, mostly for small molecules on silicon and metals, r²SCAN+rVV10's energy from the gas was off by 0.38 eV on average (70% of their mean size), and too low in 16. Against seven measured activation energies of eliminations from silanes, halodisilanes and germanes in the gas, r²SCAN+rVV10 with zero-point terms was off by 0.18 eV on average (8%), and missed our mark on the changes between like reactions (0.28 eV off, or about 100% of their mean size). On those molecules ωB97M-V (7%) and CCSD(T) (5%) met our marks. The highest step of one atom's removal didn't predict the measured activation energies of eight whole etches of Si and SiO₂, and missed our mark. Three of those, all by halogens or their atoms, had a stage for which no path to a stable product was found, and the other five were off by 0.8 eV on average (about 80%). These checks, and any counts of repeated searches, are from calculations in our DFT code, another code. The quickest 26 of 28 steps that were searched afresh in both codes had the same sort of outcome, though in one a search found only a part of the path. Their r²SCAN+rVV10 barriers and other energies differed by a mean 0.018 eV (under 2%), and by at most 0.05 eV but for two reaction energies (0.13 and 0.28 eV), whose searches probably found different products. The other 2 weren't compared. RPBE has no dispersion term, so can put a state that dispersion binds, as it does a large adsorbed molecule, far too high. The methods' agreement is therefore also counted without it. A value “on a cluster” is a hybrid's on the slab, corrected to the named method on a cluster that is cut from it, and so isn't independent of that hybrid's."}], "members": [{"member": "F₂", "note": "No path was found. Earlier steps left its group in a pit, and the value includes the relief of any strain there. In r²SCAN+rVV10 a rough line to a product, with no converged saddle, rose by 0.33 eV, before any desorption."}, {"member": "HCl", "note": "Other bonds changed too, so its value isn't this step's. Earlier steps left its group in a pit, and the value includes the relief of any strain there."}, {"member": "HF", "note": "Its own record lists a doubt. Earlier steps left its group in a pit, and the value includes the relief of any strain there.", "r²SCAN+rVV10": 2.02, "HSE06-D3(BJ)": 2.25, "rev-vdW-DF2": 2.01, "RPBE": 2.2, "ωB97M-V on a cluster": 2.38}, {"member": "H₂O", "note": "Earlier steps left its group in a pit, and the value includes the relief of any strain there.", "r²SCAN+rVV10": 2.14, "HSE06-D3(BJ)": 2.33, "rev-vdW-DF2": 2.13, "RPBE": 2.35, "ωB97M-V on a cluster": 2.47}], "agreement": {"margin": 0.03, "all methods but RPBE and ωB97M-V on a cluster": {"on_each_member's_sign": {"agree": 2, "disagree": 0}, "on_each_pair's_order": {"agree": 1, "disagree": 0}}, "all methods": {"on_each_member's_sign": {"agree": 2, "disagree": 0}, "on_each_pair's_order": {"agree": 1, "disagree": 0}}, "HSE06-D3(BJ) against r²SCAN+rVV10": {"on_each_member's_sign": {"agree": 2, "disagree": 0}, "on_each_pair's_order": {"agree": 1, "disagree": 0}, "mean_difference": 0.21, "mean_absolute_difference_as_percent_of_the_mean_size": 10.1, "mean_absolute_difference_in_changes_between_members_as_percent_of_their_mean_size": 33.3}, "rev-vdW-DF2 against r²SCAN+rVV10": {"on_each_member's_sign": {"agree": 2, "disagree": 0}, "on_each_pair's_order": {"agree": 1, "disagree": 0}, "mean_difference": -0.01, "mean_absolute_difference_as_percent_of_the_mean_size": 0.5, "mean_absolute_difference_in_changes_between_members_as_percent_of_their_mean_size": 0.0}, "RPBE against r²SCAN+rVV10": {"on_each_member's_sign": {"agree": 2, "disagree": 0}, "on_each_pair's_order": {"agree": 1, "disagree": 0}, "mean_difference": 0.195, "mean_absolute_difference_as_percent_of_the_mean_size": 9.4, "mean_absolute_difference_in_changes_between_members_as_percent_of_their_mean_size": 25.0}, "ωB97M-V on a cluster against r²SCAN+rVV10": {"on_each_member's_sign": {"agree": 2, "disagree": 0}, "on_each_pair's_order": {"agree": 1, "disagree": 0}, "mean_difference": 0.345, "mean_absolute_difference_as_percent_of_the_mean_size": 16.6, "mean_absolute_difference_in_changes_between_members_as_percent_of_their_mean_size": 25.0}}}, {"quantity": "the saddle's energy from the gas, in eV", "methods_and_checks": [{"for": ["F₂"], "about": "Plane-wave PAW DFT on slabs in VASP 6.6.1, with no zero-point terms. A learned potential proposed the structures, r²SCAN+rVV10 converged them, and any other method is a single point on those. Where 17 saddles from the same search were set against experiments, mostly for small molecules on silicon and metals, r²SCAN+rVV10's energy from the gas was off by 0.38 eV on average (70% of their mean size), and too low in 16. Against seven measured activation energies of eliminations from silanes, halodisilanes and germanes in the gas, r²SCAN+rVV10 with zero-point terms was off by 0.18 eV on average (8%), and missed our mark on the changes between like reactions (0.28 eV off, or about 100% of their mean size). On those molecules ωB97M-V (7%) and CCSD(T) (5%) met our marks. The highest step of one atom's removal didn't predict the measured activation energies of eight whole etches of Si and SiO₂, and missed our mark. Three of those, all by halogens or their atoms, had a stage for which no path to a stable product was found, and the other five were off by 0.8 eV on average (about 80%). These checks, and any counts of repeated searches, are from calculations in our DFT code, another code. The quickest 26 of 28 steps that were searched afresh in both codes had the same sort of outcome, though in one a search found only a part of the path. Their r²SCAN+rVV10 barriers and other energies differed by a mean 0.018 eV (under 2%), and by at most 0.05 eV but for two reaction energies (0.13 and 0.28 eV), whose searches probably found different products. The other 2 weren't compared. RPBE has no dispersion term, so can put a state that dispersion binds, as it does a large adsorbed molecule, far too high. The methods' agreement is therefore also counted without it."}, {"for": ["HCl", "HF", "H₂O"], "about": "Plane-wave PAW DFT on slabs in VASP 6.6.1, with no zero-point terms. A learned potential proposed the structures, r²SCAN+rVV10 converged them, and any other method is a single point on those. Where 17 saddles from the same search were set against experiments, mostly for small molecules on silicon and metals, r²SCAN+rVV10's energy from the gas was off by 0.38 eV on average (70% of their mean size), and too low in 16. Against seven measured activation energies of eliminations from silanes, halodisilanes and germanes in the gas, r²SCAN+rVV10 with zero-point terms was off by 0.18 eV on average (8%), and missed our mark on the changes between like reactions (0.28 eV off, or about 100% of their mean size). On those molecules ωB97M-V (7%) and CCSD(T) (5%) met our marks. The highest step of one atom's removal didn't predict the measured activation energies of eight whole etches of Si and SiO₂, and missed our mark. Three of those, all by halogens or their atoms, had a stage for which no path to a stable product was found, and the other five were off by 0.8 eV on average (about 80%). These checks, and any counts of repeated searches, are from calculations in our DFT code, another code. The quickest 26 of 28 steps that were searched afresh in both codes had the same sort of outcome, though in one a search found only a part of the path. Their r²SCAN+rVV10 barriers and other energies differed by a mean 0.018 eV (under 2%), and by at most 0.05 eV but for two reaction energies (0.13 and 0.28 eV), whose searches probably found different products. The other 2 weren't compared. RPBE has no dispersion term, so can put a state that dispersion binds, as it does a large adsorbed molecule, far too high. The methods' agreement is therefore also counted without it. A value “on a cluster” is a hybrid's on the slab, corrected to the named method on a cluster that is cut from it, and so isn't independent of that hybrid's."}], "members": [{"member": "F₂", "note": "No path was found. Earlier steps left its group in a pit, and the value includes the relief of any strain there. In r²SCAN+rVV10 a rough line to a product, with no converged saddle, had its top at +0.23 eV."}, {"member": "HCl", "note": "Other bonds changed too, so its value isn't this step's. Earlier steps left its group in a pit, and the value includes the relief of any strain there."}, {"member": "HF", "note": "Its own record lists a doubt. Earlier steps left its group in a pit, and the value includes the relief of any strain there.", "r²SCAN+rVV10": 1.58, "HSE06-D3(BJ)": 1.89, "rev-vdW-DF2": 1.62, "RPBE": 2.08, "ωB97M-V on a cluster": 2.02}, {"member": "H₂O", "note": "Earlier steps left its group in a pit, and the value includes the relief of any strain there.", "r²SCAN+rVV10": 1.77, "HSE06-D3(BJ)": 2.03, "rev-vdW-DF2": 1.82, "RPBE": 2.37, "ωB97M-V on a cluster": 2.16}], "agreement": {"margin": 0.03, "all methods but RPBE and ωB97M-V on a cluster": {"on_each_member's_sign": {"agree": 2, "disagree": 0}, "on_each_pair's_order": {"agree": 1, "disagree": 0}}, "all methods": {"on_each_member's_sign": {"agree": 2, "disagree": 0}, "on_each_pair's_order": {"agree": 1, "disagree": 0}}, "HSE06-D3(BJ) against r²SCAN+rVV10": {"on_each_member's_sign": {"agree": 2, "disagree": 0}, "on_each_pair's_order": {"agree": 1, "disagree": 0}, "mean_difference": 0.285, "mean_absolute_difference_as_percent_of_the_mean_size": 17.0, "mean_absolute_difference_in_changes_between_members_as_percent_of_their_mean_size": 26.3}, "rev-vdW-DF2 against r²SCAN+rVV10": {"on_each_member's_sign": {"agree": 2, "disagree": 0}, "on_each_pair's_order": {"agree": 1, "disagree": 0}, "mean_difference": 0.045, "mean_absolute_difference_as_percent_of_the_mean_size": 2.7, "mean_absolute_difference_in_changes_between_members_as_percent_of_their_mean_size": 5.3}, "RPBE against r²SCAN+rVV10": {"on_each_member's_sign": {"agree": 2, "disagree": 0}, "on_each_pair's_order": {"agree": 1, "disagree": 0}, "mean_difference": 0.55, "mean_absolute_difference_as_percent_of_the_mean_size": 32.8, "mean_absolute_difference_in_changes_between_members_as_percent_of_their_mean_size": 52.6}, "ωB97M-V on a cluster against r²SCAN+rVV10": {"on_each_member's_sign": {"agree": 2, "disagree": 0}, "on_each_pair's_order": {"agree": 1, "disagree": 0}, "mean_difference": 0.415, "mean_absolute_difference_as_percent_of_the_mean_size": 24.8, "mean_absolute_difference_in_changes_between_members_as_percent_of_their_mean_size": 26.3}}}, {"quantity": "the reaction energy, in eV", "methods_and_checks": [{"for": ["F₂"], "about": "Plane-wave PAW DFT on slabs in VASP 6.6.1, with no zero-point terms. A learned potential proposed the structures, r²SCAN+rVV10 converged them, and any other method is a single point on those. Where 17 saddles from the same search were set against experiments, mostly for small molecules on silicon and metals, r²SCAN+rVV10's energy from the gas was off by 0.38 eV on average (70% of their mean size), and too low in 16. Against seven measured activation energies of eliminations from silanes, halodisilanes and germanes in the gas, r²SCAN+rVV10 with zero-point terms was off by 0.18 eV on average (8%), and missed our mark on the changes between like reactions (0.28 eV off, or about 100% of their mean size). On those molecules ωB97M-V (7%) and CCSD(T) (5%) met our marks. The highest step of one atom's removal didn't predict the measured activation energies of eight whole etches of Si and SiO₂, and missed our mark. Three of those, all by halogens or their atoms, had a stage for which no path to a stable product was found, and the other five were off by 0.8 eV on average (about 80%). These checks, and any counts of repeated searches, are from calculations in our DFT code, another code. The quickest 26 of 28 steps that were searched afresh in both codes had the same sort of outcome, though in one a search found only a part of the path. Their r²SCAN+rVV10 barriers and other energies differed by a mean 0.018 eV (under 2%), and by at most 0.05 eV but for two reaction energies (0.13 and 0.28 eV), whose searches probably found different products. The other 2 weren't compared. RPBE has no dispersion term, so can put a state that dispersion binds, as it does a large adsorbed molecule, far too high. The methods' agreement is therefore also counted without it."}, {"for": ["HCl", "HF", "H₂O"], "about": "Plane-wave PAW DFT on slabs in VASP 6.6.1, with no zero-point terms. A learned potential proposed the structures, r²SCAN+rVV10 converged them, and any other method is a single point on those. Where 17 saddles from the same search were set against experiments, mostly for small molecules on silicon and metals, r²SCAN+rVV10's energy from the gas was off by 0.38 eV on average (70% of their mean size), and too low in 16. Against seven measured activation energies of eliminations from silanes, halodisilanes and germanes in the gas, r²SCAN+rVV10 with zero-point terms was off by 0.18 eV on average (8%), and missed our mark on the changes between like reactions (0.28 eV off, or about 100% of their mean size). On those molecules ωB97M-V (7%) and CCSD(T) (5%) met our marks. The highest step of one atom's removal didn't predict the measured activation energies of eight whole etches of Si and SiO₂, and missed our mark. Three of those, all by halogens or their atoms, had a stage for which no path to a stable product was found, and the other five were off by 0.8 eV on average (about 80%). These checks, and any counts of repeated searches, are from calculations in our DFT code, another code. The quickest 26 of 28 steps that were searched afresh in both codes had the same sort of outcome, though in one a search found only a part of the path. Their r²SCAN+rVV10 barriers and other energies differed by a mean 0.018 eV (under 2%), and by at most 0.05 eV but for two reaction energies (0.13 and 0.28 eV), whose searches probably found different products. The other 2 weren't compared. RPBE has no dispersion term, so can put a state that dispersion binds, as it does a large adsorbed molecule, far too high. The methods' agreement is therefore also counted without it. A value “on a cluster” is a hybrid's on the slab, corrected to the named method on a cluster that is cut from it, and so isn't independent of that hybrid's."}], "members": [{"member": "F₂", "note": "Its own record lists a doubt. Earlier steps left its group in a pit, and the value includes the relief of any strain there.", "r²SCAN+rVV10": -5.51, "HSE06-D3(BJ)": -5.42, "rev-vdW-DF2": -5.19, "RPBE": -5.67}, {"member": "HCl", "note": "Its own record lists a doubt. Earlier steps left its group in a pit, and the value includes the relief of any strain there. It's to the lowest product found.", "r²SCAN+rVV10": 0.32, "HSE06-D3(BJ)": 0.33, "rev-vdW-DF2": 0.4, "RPBE": -0.19}, {"member": "HF", "note": "Its own record lists a doubt. Earlier steps left its group in a pit, and the value includes the relief of any strain there.", "r²SCAN+rVV10": 0.48, "HSE06-D3(BJ)": 0.54, "rev-vdW-DF2": 0.58, "RPBE": -0.04, "ωB97M-V on a cluster": 0.44}, {"member": "H₂O", "note": "Earlier steps left its group in a pit, and the value includes the relief of any strain there.", "r²SCAN+rVV10": 0.62, "HSE06-D3(BJ)": 0.65, "rev-vdW-DF2": 0.7, "RPBE": 0.12, "ωB97M-V on a cluster": 0.56}], "agreement": {"margin": 0.03, "all methods but RPBE and ωB97M-V on a cluster": {"on_each_member's_sign": {"agree": 4, "disagree": 0}, "on_each_pair's_order": {"agree": 6, "disagree": 0}}, "all methods": {"on_each_member's_sign": {"agree": 2, "disagree": 2}, "on_each_pair's_order": {"agree": 6, "disagree": 0}}, "HSE06-D3(BJ) against r²SCAN+rVV10": {"on_each_member's_sign": {"agree": 4, "disagree": 0}, "on_each_pair's_order": {"agree": 6, "disagree": 0}, "mean_difference": 0.0475, "mean_absolute_difference_as_percent_of_the_mean_size": 2.7, "mean_absolute_difference_in_changes_between_members_as_percent_of_their_mean_size": 1.5}, "rev-vdW-DF2 against r²SCAN+rVV10": {"on_each_member's_sign": {"agree": 4, "disagree": 0}, "on_each_pair's_order": {"agree": 6, "disagree": 0}, "mean_difference": 0.145, "mean_absolute_difference_as_percent_of_the_mean_size": 8.4, "mean_absolute_difference_in_changes_between_members_as_percent_of_their_mean_size": 4.0}, "RPBE against r²SCAN+rVV10": {"on_each_member's_sign": {"agree": 2, "disagree": 2}, "on_each_pair's_order": {"agree": 6, "disagree": 0}, "mean_difference": -0.423, "mean_absolute_difference_as_percent_of_the_mean_size": 24.4, "mean_absolute_difference_in_changes_between_members_as_percent_of_their_mean_size": 5.9}, "ωB97M-V on a cluster against r²SCAN+rVV10": {"on_each_member's_sign": {"agree": 2, "disagree": 0}, "on_each_pair's_order": {"agree": 1, "disagree": 0}, "mean_difference": -0.05, "mean_absolute_difference_as_percent_of_the_mean_size": 9.1, "mean_absolute_difference_in_changes_between_members_as_percent_of_their_mean_size": 14.3}}}, {"quantity": "the adsorption energy, in eV", "methods_and_checks": ["Plane-wave PAW DFT on slabs in VASP 6.6.1, with no zero-point terms. A learned potential proposed the structures, r²SCAN+rVV10 converged them, and any other method is a single point on those. Where 17 saddles from the same search were set against experiments, mostly for small molecules on silicon and metals, r²SCAN+rVV10's energy from the gas was off by 0.38 eV on average (70% of their mean size), and too low in 16. Against seven measured activation energies of eliminations from silanes, halodisilanes and germanes in the gas, r²SCAN+rVV10 with zero-point terms was off by 0.18 eV on average (8%), and missed our mark on the changes between like reactions (0.28 eV off, or about 100% of their mean size). On those molecules ωB97M-V (7%) and CCSD(T) (5%) met our marks. The highest step of one atom's removal didn't predict the measured activation energies of eight whole etches of Si and SiO₂, and missed our mark. Three of those, all by halogens or their atoms, had a stage for which no path to a stable product was found, and the other five were off by 0.8 eV on average (about 80%). These checks, and any counts of repeated searches, are from calculations in our DFT code, another code. The quickest 26 of 28 steps that were searched afresh in both codes had the same sort of outcome, though in one a search found only a part of the path. Their r²SCAN+rVV10 barriers and other energies differed by a mean 0.018 eV (under 2%), and by at most 0.05 eV but for two reaction energies (0.13 and 0.28 eV), whose searches probably found different products. The other 2 weren't compared. RPBE has no dispersion term, so can put a state that dispersion binds, as it does a large adsorbed molecule, far too high. The methods' agreement is therefore also counted without it. A value “on a cluster” is a hybrid's on the slab, corrected to the named method on a cluster that is cut from it, and so isn't independent of that hybrid's."], "members": [{"member": "HCl", "note": "Its own record lists a doubt. Earlier steps left its group in a pit, and the value includes the relief of any strain there.", "r²SCAN+rVV10": -0.29, "HSE06-D3(BJ)": -0.3, "rev-vdW-DF2": -0.27, "RPBE": 0.01, "ωB97M-V on a cluster": -0.27}, {"member": "HF", "note": "Its own record lists a doubt. Earlier steps left its group in a pit, and the value includes the relief of any strain there.", "r²SCAN+rVV10": -0.44, "HSE06-D3(BJ)": -0.36, "rev-vdW-DF2": -0.39, "RPBE": -0.12, "ωB97M-V on a cluster": -0.36}, {"member": "H₂O", "note": "Earlier steps left its group in a pit, and the value includes the relief of any strain there.", "r²SCAN+rVV10": -0.37, "HSE06-D3(BJ)": -0.3, "rev-vdW-DF2": -0.32, "RPBE": 0.02, "ωB97M-V on a cluster": -0.31}], "agreement": {"margin": 0.03, "all methods but RPBE and ωB97M-V on a cluster": {"on_each_member's_sign": {"agree": 3, "disagree": 0}, "on_each_pair's_order": {"agree": 2, "disagree": 0, "too_close_to_tell": 1}}, "all methods": {"on_each_member's_sign": {"agree": 1, "disagree": 0, "too_close_to_tell": 2}, "on_each_pair's_order": {"agree": 2, "disagree": 0, "too_close_to_tell": 1}}, "HSE06-D3(BJ) against r²SCAN+rVV10": {"on_each_member's_sign": {"agree": 3, "disagree": 0}, "on_each_pair's_order": {"agree": 2, "disagree": 0, "too_close_to_tell": 1}, "mean_difference": 0.0467, "mean_absolute_difference_as_percent_of_the_mean_size": 14.5, "mean_absolute_difference_in_changes_between_members_as_percent_of_their_mean_size": 60.0}, "rev-vdW-DF2 against r²SCAN+rVV10": {"on_each_member's_sign": {"agree": 3, "disagree": 0}, "on_each_pair's_order": {"agree": 3, "disagree": 0}, "mean_difference": 0.04, "mean_absolute_difference_as_percent_of_the_mean_size": 10.9, "mean_absolute_difference_in_changes_between_members_as_percent_of_their_mean_size": 20.0}, "RPBE against r²SCAN+rVV10": {"on_each_member's_sign": {"agree": 1, "disagree": 0, "too_close_to_tell": 2}, "on_each_pair's_order": {"agree": 2, "disagree": 0, "too_close_to_tell": 1}, "mean_difference": 0.337, "mean_absolute_difference_as_percent_of_the_mean_size": 91.8, "mean_absolute_difference_in_changes_between_members_as_percent_of_their_mean_size": 60.0}, "ωB97M-V on a cluster against r²SCAN+rVV10": {"on_each_member's_sign": {"agree": 3, "disagree": 0}, "on_each_pair's_order": {"agree": 3, "disagree": 0}, "mean_difference": 0.0533, "mean_absolute_difference_as_percent_of_the_mean_size": 14.5, "mean_absolute_difference_in_changes_between_members_as_percent_of_their_mean_size": 40.0}}}]}